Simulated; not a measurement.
{"formula": "TaRuZn", "space_group": "Cmcm", "property": "relaxed structure and formation energy", "method": {"name": "r²SCAN", "program": "dft", "known_error": "On alloys and other crystals with few anions or none in our tests, it missed measured formation enthalpies by 0.05 eV per atom and volumes by 1.5% on average. Its competing phases and elements may have used any of our builds. Put on one zero, their energies agreed within 0.13 meV per atom in nine of ten, but about one magnetic run in fifty ended in another state."}, "notes": ["A learned potential took the relaxation's first steps, and DFT finished it. No distortion of lower symmetry was looked for, except any that an order of spins or orbitals brings, so the crystal may be unstable against one.", "The values with spin–orbit coupling rest on a further run, with no atom moved. All the others leave it out.", "The hull is built from a list of measured and predicted phases of these elements, in the same method. Most of those were relaxed by a learned potential and then loosely by DFT, which in a few left the potential's cell as it was.", "In our tests the cohesive energies of 22 transition metals missed by 0.4 eV per atom on average, and a compound carries its elements' errors in proportion.", "The states at the Fermi level are averaged over about 0.1 eV.", "The formation energy is relative to bcc Ta, hcp Ru and hcp Zn.", "Our list of phases has no other structure of this formula, so none was compared."], "values": {"formation_energy_eV_per_atom": -0.286, "energy_above_hull_meV_per_atom": 78, "cohesive_energy_eV_per_atom": 5.53, "band_gap_eV": 0.0, "states_at_fermi_level_per_eV_per_atom": 0.36, "unenhanced_sommerfeld_coefficient_mJ_per_K2_per_mol_of_atoms": 0.84, "density_g_per_cm3": 12.44, "volume_Å3_per_atom": 15.45, "magnetic_order": "none", "formation_energy_with_spin_orbit_eV_per_atom": -0.289, "band_gap_with_spin_orbit_eV": 0.0, "states_at_fermi_level_with_spin_orbit_per_eV_per_atom": 0.36, "dimensions_of_bonding": 3, "is_polar": false, "nearest_neighbours_Å": {"Zn–Zn": 2.51, "Ru–Zn": 2.61, "Ta–Ru": 2.62}, "neighbours": {"Ta": "5 Ru (2 at 2.62, 2 at 2.70 and 1 at 2.85 Å), 6 Zn (2 at 2.79 and 4 at 3.11 Å) and 4 Ta at 3.32 Å", "Ru": "4 Zn at 2.61 Å, 5 Ta (2 at 2.62, 2 at 2.70 and 1 at 2.85 Å) and 2 Ru at 3.11 Å", "Zn": "2 Zn at 2.51 Å, 4 Ru at 2.61 Å and 6 Ta (2 at 2.79 and 4 at 3.11 Å)"}, "lowest_mixture_of_other_formulas": [{"formula": "Ta2Ru3Zn", "space_group": "P4/mmm", "share_of_atoms": 0.667, "formation_energy_eV_per_atom": -0.466, "structure_is_from": "Alexandria"}, {"formula": "TaZn2", "space_group": "P6_3/mmc", "share_of_atoms": 0.333, "formation_energy_eV_per_atom": -0.16, "structure_is_from": "the Materials Project"}], "energy_above_that_mixture_meV_per_atom": 78}, "structure": {"cell": {"a": 4.186, "b": 8.831, "c": 5.016}, "sites": [["Ta", "4c", 0, 0.2821, 0.25], ["Ru", "4c", 0, 0.6045, 0.25], ["Zn", "4a", 0, 0, 0]], "relaxed_in": "r²SCAN", "before_relaxation": {"source": "a calculated one from the Alexandria database", "space_group": "Cmcm", "cell": {"a": 4.237, "b": 8.88, "c": 5.049}, "sites": [["Ta", "4c", 0, 0.2819, 0.25], ["Ru", "4c", 0, 0.6054, 0.25], ["Zn", "4a", 0, 0, 0]]}}, "notes_on_the_results": {"notes": ["No lower state came from starting with parallel spins."]}, "run_times": {"relaxation_and_ground_state": ["The learned potential PET-MAD, first guess at the structure, which DFT may not use (6 atoms): 11 s on 4 vCPUs (AMD EPYC).", "r²SCAN single point, 5 runs (6 atoms): from 8 s (384 k-points, light settings) to 13 s (960 k-points) on 4 vCPUs, summing to 53 s.", "r²SCAN relaxation (6 atoms, 480 k-points, 6 steps): 20 s on 4 vCPUs (AMD EPYC).", "r²SCAN relaxation (6 atoms, 960 k-points, 5 steps): 14 s on 16 vCPUs (AMD EPYC).", "r²SCAN single point with band energies (6 atoms, 480 k-points, bands at 394 k-points): 8 s on 16 vCPUs (AMD EPYC).", "r²SCAN single point with density of states (6 atoms, 300 k-points, 2,400-point k-mesh for the density of states): 21 s on 4 vCPUs (AMD EPYC).", "r²SCAN+SOC single point with density of states (6 atoms, 300 k-points, 2,400-point k-mesh for the density of states): 18 s on 16 vCPUs (AMD EPYC).", "Together these used 18 vCPU-minutes."]}}